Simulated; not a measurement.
{"formula": "MgMn3Ru3P4", "space_group": "P-6m2", "property": "Mössbauer parameters", "of": {"nucleus": "99Ru"}, "method": {"name": "r²SCAN", "program": "dft", "known_error": "In our tests its isomer shifts missed 11 measured ones by 0.06 mm/s on average, of a range of 1.9."}, "notes": ["The parameters are for atoms at rest. Velocities are for the γ ray of 89.4 keV. The coupling is eQVzz, for the excited level's tabulated quadrupole moment Q of +231 mb (Stone, IAEA, INDC(NDS)-0833, 2021).", "The hyperfine field rests on the calculated magnetic order, leaves out its orbital and dipolar parts, which can be as large, and isn't given as a value. In our tests on two oxides, with parallel spins, it was 0.9 and 2.9 times the measured one.", "The isomer shift is against Ru metal, from the density at the nucleus by a straight line that is fitted to the measured shifts of 11 sites. Four of those are complex ions, which we calculated in salts of our own choice. We haven't compared this nucleus's calculated couplings with measured ones.", "The gradients are those of the magnetic state, whose order, uneven filling of the orbitals or slight distortion can give a site a gradient or an asymmetry that the structure's symmetry forbids.", "Where the asymmetry is near 1, the signs and Vzz's axis say little.", "The remaining notes are on the crystal's structure and ground state.", "r²SCAN can give a metal moments that are too large, or that the real one lacks, and can choose the wrong order."], "structure": {"cell": {"a": 7.162, "c": 3.35}, "sites": [["Mg", "1a", 0, 0, 0], ["Mn", "3j", 0.5428, 0.4572, 0], ["Ru", "3k", 0.1986, 0.8014, 0.5], ["P", "1c", "1/3", "2/3", 0], ["P", "3k", 0.8237, 0.1763, 0.5]], "relaxed_in": "r²SCAN", "starting_structure": "a calculated one from the Open Quantum Materials Database"}, "values": {"sites": {"Ru": {"isomer_shift_mm_per_s": -0.46, "quadrupole_coupling_mm_per_s": -0.55, "Vzz_1e21_V_per_m2": -7.09, "asymmetry": 0.96, "Vzz_axis": "at right angles to c", "contact_hyperfine_field_T": null}}}, "ground_state": {"method": "r²SCAN", "program": "dft", "energy_above_hull_meV_per_atom": 21, "magnetic_order": "antiferromagnetic"}, "notes_on_the_results": {"notes": ["At Ru the calculation gives a contact hyperfine field of zero.", "By Löwdin's projections, Ru's d orbitals hold 7.61 electrons, and dxy + dx²−y² − (dxz + dyz)/2 − dz² is −0.07, with z along the axis of Vzz. These counts move charge from anions to cations, so they compare only between sites with like neighbours, and to about 0.03 electron. A positive imbalance makes Vzz more positive, but uneven p orbitals, which aren't counted, often outweigh it."]}, "run_times": {"this_property": ["r²SCAN single point with electric field gradients, 2 runs (22 atoms, spin-polarised): 34 s (392 k-points) and 66 s (810 k-points) on 16 vCPUs (AMD EPYC).", "r²SCAN single point (22 atoms, 392 k-points, spin-polarised): 53 s on 16 vCPUs (AMD EPYC).", "Together these used 41 vCPU-minutes."]}}